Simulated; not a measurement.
{"formula": "KBiTeO6", "space_group": "P312", "property": "effective masses", "method": {"name": "r²SCAN without spin–orbit coupling or phonons, as the bare bands' conductivity masses, averaged over each edge's carriers at 300 K", "program": "The DFT code and BoltzTraP2 26.3.1", "known_error": "We have no test on bands as narrow as its holes', whose masses depend strongly on the functional, and whose real carriers often hop as small polarons, while in our tests the electrons' masses of 12 semiconductors were 8% off HSE06's."}, "notes": ["A carrier's mass is the harmonic mean over directions.", "The distance to the next band is the least at one k-point, among the states within 0.1 eV of the edge.", "Coordinates of k are in the reciprocal axes of the conventional cell.", "The remaining notes are on the crystal's structure and ground state.", "The gap in r²SCAN is typically 20 to 30% too narrow, by our tests."], "structure": {"cell": {"a": 5.412, "c": 5.936}, "sites": [["K", "1a", 0, 0, 0], ["Bi", "1d", "1/3", "2/3", 0.5], ["Te", "1f", "2/3", "1/3", 0.5], ["O", "6l", 0.3929, 0.0235, 0.6893]], "relaxed_in": "r²SCAN", "starting_structure": "a calculated one from the Alexandria database"}, "values": {"electron_mass_mₑ": 0.6, "electron_masses_by_direction_mₑ": {"in the ab plane": 0.48, "along c": 1.3}, "electron_density_of_states_mass_mₑ": 0.64, "effective_density_of_conduction_states_at_300_K_per_cm3": 1.3e+19, "conduction_bottom_at": "Γ", "distance_to_the_next_conduction_band_eV": 2.91, "hole_mass_mₑ": 11, "hole_masses_by_direction_mₑ": {"in the ab plane": 8.7, "along c": 23}, "hole_density_of_states_mass_mₑ": 15, "effective_density_of_valence_states_at_300_K_per_cm3": 1.4e+21, "valence_top_at": "near k = (0.66, −0.32, 0.23)", "distance_to_the_next_valence_band_eV": 0.01}, "ground_state": {"method": "r²SCAN", "program": "dft", "energy_above_hull_meV_per_atom": 40, "magnetic_order": "none"}, "run_times": {"this_property": ["r²SCAN single point with band energies, 3 runs (9 atoms, 81 k-points): from 8 s (bands at 1 k-point) to 17 s (bands at 55 k-points) on 4 vCPUs (Intel Xeon), summing to 39 s.", "r²SCAN single point with band energies, 3 runs (9 atoms, 81 k-points): from 11 s (bands at 185 k-points) to 19 s (bands at 320 k-points) on 16 vCPUs (Intel Xeon), summing to 45 s.", "BoltzTraP2, band interpolation and Boltzmann transport (9 atoms, 4 bands, 261 irreducible k-points): 6 s on 4 vCPUs (AMD EPYC).", "Together these used 15 vCPU-minutes."]}}